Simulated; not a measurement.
{"property": "core-level binding energies and their shifts (XPS)", "surface": "bare Ta(110)", "species": "AlMe2(OiPr) (isopropoxodimethylaluminium), after a reaction on the surface. It is split into C5H12AlO (bonded to the surface's Ta) and H (bonded to the surface's Ta). Within the adsorbate 1 C–H bond opened.", "structure_from": "r²SCAN+rVV10 in our DFT code relaxed it, after a search with a learned potential. That search was for the whole adsorbate and met this product on the way, so other products may lie lower, and the barrier to it wasn't calculated. In that functional it lies at -4.61 eV from the clean slab and the free adsorbate.", "series": ["Core levels of the products of the adsorption of compounds of Al on bare Ta(110), changing the ligands", "Core levels of the products of the adsorption of AlMe2(OiPr) on the close-packed faces of bare metals, changing the metal"], "slab": "The slab was cut from the bulk crystal, with 4 atomic layers. The lowest 2 are held at the bulk's places. Here its cell has 64 Ta, Al, 5 C, 13 H and O in all, on 1.23 nm², which makes 0.81 of the added species per nm².", "definition": "A binding energy is the energy that takes one electron out of that atom's core shell, with the other electrons relaxed and the nuclei held, as in the main line of an X-ray photoelectron spectrum (XPS). It counts from the Fermi level. For a shift from a gas, the clean face's work function is added. A shift is this line less the other, so that a positive one is a higher binding energy. Its initial-state part is the change in the depth of the shell's Kohn–Sham level without a hole, and its final-state part is the rest, which is negative where the hole is better screened. Satellites, multiplets and vibrations are left out.", "method": "Plane-wave PAW DFT in VASP 6.6.1, in r²SCAN, RPBE and PBEsol, all on that one structure, with a cutoff of 450 eV, real-space projectors, Gaussian smearing of 0.15 eV, a shifted 3×3 mesh, and the Coulomb kernel cut off across the vacuum. The PAW files are Ta_pv, Al_GW, C, H and O. Each energy is the difference of two self-consistent total energies, with and without the hole (ΔSCF). The hole is spherical and has no spin, and the rest of the core is frozen. The runs have no spin. The electron goes to the Fermi level. Our own classical correction, for a charge and its mirror image with the calculated dipole, takes out the repulsion of the hole's periodic images. Charges are Bader's, from critic2, and count the hole's own. They're only a rough guide to a shift, since a hole makes its atom's basin swell, and the border between two atoms of one element moves easily. So a species' gain of Bader electrons overstates what the hole draws from the slab, most of all where its atom is bonded to the surface. A bond here is a distance within about 0.4 Å of the sum of two covalent radii. For H that is 0.3 Å, so a line's fragment may be named without an H that bridges to the surface.", "scale": "The calculation gives only differences, so each functional is made to match one measured line of each element, which no shift depends on: Al 2p3/2 at 72.7 eV from the Fermi level in aluminium (as given by Preobrajenski et al., 2021); O 1s at 539.9 eV in H2O gas (as given by Ozaki et al., 2016); C 1s at 290.84 eV in CH4 gas (as given by Wang and Chong, 2025); Ta 4f7/2 at 21.6 eV from the Fermi level in tantalum (as given by the X-Ray Data Booklet).", "known_errors": "Our lab check was on faces of metals, clean and with atoms or small molecules. r²SCAN missed 19 measured shifts of the substrate's own top atoms by 0.07 eV on average, or 20% of their mean size (RPBE by 0.06 eV and PBEsol by 0.06 eV), and by 0.1 at most, and had the right sign in 15 of the 15 of 0.2 eV or more. It missed 34 binding energies by 0.20 eV on average, or 0.05% (RPBE by 0.26 eV and PBEsol by 0.27 eV), and by 0.7 at most. In a change of those from one species or surface to another it missed by 0.29 eV, or 23% of the changes' mean size. That met our own marks. It had no case like this one, with such a species on this sort of substrate, so these values' errors may be larger. The scale of Al is set in a metallic crystal, and carries over to other materials less well. On such scales r²SCAN's binding energies of gases were off from measurements by -0.1 to +0.1 eV for Sn, -1.2 to -0.3 eV for Ti, -1.1 to -0.3 eV for Cr, +0.3 to +0.4 eV for Fe and +0.2 to +0.9 eV for Co (at most 0.3%), and no other element was tested. A distance between such a line and another element's has that error too, and shifts between like compounds should be surer. On the molecules by which we chose the PAW files, r²SCAN's shifts differed on average from those of all-electron PySCF, whose whole core relaxes, by 0.15 eV for Al (6%; 6 molecules; 0.09 eV in the final-state part alone), 0.03 eV for O (2%; 8 molecules; 0.05 eV in the final-state part alone), 0.05 eV for C (1%; 10 molecules; 0.03 eV in the final-state part alone) and 0.19 eV for Ta (6%; 3 molecules; 0.07 eV in the final-state part alone). In tests on Al, Cu or Ru, a line moved by 0.02 eV on average and 0.07 at most with the holes twice as far apart, at the same coverage (6 holes, in PBEsol); by 0.01 eV on average and 0.02 at most with a finer k-mesh (6 holes, in PBEsol); by 0.04 eV on average and 0.14 at most with a cutoff of 600 eV and exact projectors (6 holes, in r²SCAN). At the top of a tall species the holes' distance moved one by 0.11 eV. No thicker slab of a metal was tested. No shift of a surface species from a free molecule was checked against measurements, and such a one also has the error of the face's vacuum level. The lines are for this coverage, and include the field of the species in the other cells. In three PBEsol tests outside metals, a quarter of the coverage moved a line by 0.14 to 0.37 eV, or 14 to 27% of the species' change to the vacuum level. A line also depends on its structure: bonds 0.02 Å shorter moved one molecule's Hf 4f by 0.22 eV.", "not_calculated": "The lines of 2 further sorts of atom in or beside the species.", "substrate": {"about": "Its own lines are of a hole in a supercell of 64 atoms of the bulk crystal, at the slab's calculated lattice. The scales' crystals have lattices of their own, so even a pure metal's line can differ a little from the one that sets its scale.", "binding_energy_eV": {"Ta 4f7/2": {"r²SCAN": 21.57, "RPBE": 21.57, "PBEsol": 21.57}}, "clean_face's_work_function_eV": {"r²SCAN": 4.89, "RPBE": 4.66, "PBEsol": 4.88}, "work_function_with_the_species_in_r²SCAN_eV": 3.89}, "lines": [{"line": "Al 2p3/2", "atom": "Al1", "which_is": "Al in C5H12AlO, bonded to O and 2 C, and to 2 Ta of the surface", "atoms_like_it_with_itself": 1, "bond_lengths_ang": {"O": [1.9], "C": [1.96, 2.23], "surface Ta": [2.64, 3.1]}, "height_over_the_clean_face's_outermost_heavy_atom_ang": 2.3, "binding_energy_eV": {"r²SCAN": 72.86, "RPBE": 72.9, "PBEsol": 72.87}, "shifts": [{"from": "free AlMe2(OiPr)'s Al bonded to O and 2 C", "eV": {"r²SCAN": -1.69, "RPBE": -1.78, "PBEsol": -1.62}, "initial-state_part_in_r²SCAN_eV": 1.34, "final-state_part_in_r²SCAN_eV": -3.03}], "in_r²SCAN": {"bader_charge_without_and_with_the_hole_e": [1.62, 1.17], "species'_gain_of_bader_electrons_with_the_hole": 1.12, "correction_for_the_hole's_images_already_included_eV": -0.01}}, {"line": "O 1s", "atom": "O2", "which_is": "O in C5H12AlO, bonded to C and Al, and to 2 Ta of the surface", "atoms_like_it_with_itself": 1, "bond_lengths_ang": {"C": [1.48], "Al": [1.9], "surface Ta": [2.24, 2.44]}, "height_over_the_clean_face's_outermost_heavy_atom_ang": 1.9, "binding_energy_eV": {"r²SCAN": 532.19, "RPBE": 532.17, "PBEsol": 532.34}, "shifts": [{"from": "free AlMe2(OiPr)'s O bonded to C and Al", "eV": {"r²SCAN": 0.28, "RPBE": 0.14, "PBEsol": 0.31}, "initial-state_part_in_r²SCAN_eV": 3.09, "final-state_part_in_r²SCAN_eV": -2.81}], "in_r²SCAN": {"bader_charge_without_and_with_the_hole_e": [-1.37, -0.85], "species'_gain_of_bader_electrons_with_the_hole": 0.6, "correction_for_the_hole's_images_already_included_eV": -0.01}}, {"line": "C 1s", "atom": "C3", "which_is": "C in C5H12AlO, bonded to 2 H and Al, and to 3 Ta of the surface", "atoms_like_it_with_itself": 1, "bond_lengths_ang": {"H": [1.11, 1.11], "Al": [2.23], "surface Ta": [2.27, 2.38, 2.41]}, "height_over_the_clean_face's_outermost_heavy_atom_ang": 1.6, "binding_energy_eV": {"r²SCAN": 283.33, "RPBE": 283.43, "PBEsol": 283.55}, "shifts": [{"from": "free AlMe2(OiPr)'s C bonded to 3 H and Al", "eV": {"r²SCAN": -1.36, "RPBE": -1.48, "PBEsol": -1.24}, "initial-state_part_in_r²SCAN_eV": 2.19, "final-state_part_in_r²SCAN_eV": -3.55}], "in_r²SCAN": {"bader_charge_without_and_with_the_hole_e": [-1.26, -1.58], "species'_gain_of_bader_electrons_with_the_hole": 0.7, "correction_for_the_hole's_images_already_included_eV": 0.0}}, {"line": "C 1s", "atom": "C4", "which_is": "C in C5H12AlO, bonded to 3 H and C, and to Ta of the surface", "atoms_like_it_with_itself": 1, "bond_lengths_ang": {"H": [1.09, 1.11, 1.11], "C": [1.5], "surface Ta": [2.76]}, "height_over_the_clean_face's_outermost_heavy_atom_ang": 2.8, "binding_energy_eV": {"r²SCAN": 284.68, "RPBE": 284.7, "PBEsol": 284.69}, "shifts": [{"from": "free AlMe2(OiPr)'s C bonded to 3 H and C", "eV": {"r²SCAN": -0.72, "RPBE": -0.89, "PBEsol": -0.75}, "initial-state_part_in_r²SCAN_eV": 2.22, "final-state_part_in_r²SCAN_eV": -2.94}], "in_r²SCAN": {"bader_charge_without_and_with_the_hole_e": [-0.14, -1.17], "species'_gain_of_bader_electrons_with_the_hole": 0.55, "correction_for_the_hole's_images_already_included_eV": -0.02}}, {"line": "C 1s", "atom": "C5", "which_is": "C in C5H12AlO, bonded to H, O and 2 C", "atoms_like_it_with_itself": 1, "bond_lengths_ang": {"H": [1.09], "O": [1.48], "C": [1.5, 1.51]}, "height_over_the_clean_face's_outermost_heavy_atom_ang": 3.1, "binding_energy_eV": {"r²SCAN": 286.72, "RPBE": 286.64, "PBEsol": 286.69}, "shifts": [{"from": "free AlMe2(OiPr)'s C bonded to H, O and 2 C", "eV": {"r²SCAN": -0.29, "RPBE": -0.49, "PBEsol": -0.37}, "initial-state_part_in_r²SCAN_eV": 2.07, "final-state_part_in_r²SCAN_eV": -2.36}], "in_r²SCAN": {"bader_charge_without_and_with_the_hole_e": [0.44, -0.64], "species'_gain_of_bader_electrons_with_the_hole": 0.61, "correction_for_the_hole's_images_already_included_eV": -0.03}}, {"line": "C 1s", "atom": "C6", "which_is": "C in C5H12AlO, bonded to 3 H and Al", "atoms_like_it_with_itself": 1, "bond_lengths_ang": {"H": [1.09, 1.09, 1.09], "Al": [1.96]}, "height_over_the_clean_face's_outermost_heavy_atom_ang": 4.1, "doubt": "The hole draws much of an electron from the slab, although it lies over 4 Å above the surface. That state may be weak in a spectrum, whose main line would then lie higher.", "binding_energy_eV": {"r²SCAN": 283.73, "RPBE": 283.81, "PBEsol": 283.83}, "shifts": [{"from": "free AlMe2(OiPr)'s C bonded to 3 H and Al", "eV": {"r²SCAN": -0.96, "RPBE": -1.1, "PBEsol": -0.96}, "initial-state_part_in_r²SCAN_eV": 0.96, "final-state_part_in_r²SCAN_eV": -1.92}], "in_r²SCAN": {"bader_charge_without_and_with_the_hole_e": [-0.77, -1.36], "species'_gain_of_bader_electrons_with_the_hole": 0.68, "correction_for_the_hole's_images_already_included_eV": -0.13}}, {"line": "C 1s", "atom": "C7", "which_is": "C in C5H12AlO, bonded to 3 H and C", "atoms_like_it_with_itself": 1, "bond_lengths_ang": {"H": [1.09, 1.09, 1.09], "C": [1.51]}, "height_over_the_clean_face's_outermost_heavy_atom_ang": 3.9, "binding_energy_eV": {"r²SCAN": 285.22, "RPBE": 285.23, "PBEsol": 285.19}, "shifts": [{"from": "free AlMe2(OiPr)'s C bonded to 3 H and C", "eV": {"r²SCAN": -0.18, "RPBE": -0.36, "PBEsol": -0.25}, "initial-state_part_in_r²SCAN_eV": 1.8, "final-state_part_in_r²SCAN_eV": -1.98}], "in_r²SCAN": {"bader_charge_without_and_with_the_hole_e": [0.0, -1.13], "species'_gain_of_bader_electrons_with_the_hole": 0.54, "correction_for_the_hole's_images_already_included_eV": -0.08}}, {"line": "Ta 4f7/2", "atom": "Ta8", "which_is": "surface Ta bonded to H and 10 Ta, and to C and O of the species", "atoms_like_it_with_itself": 1, "bond_lengths_ang": {"H": [2.26], "Ta": "2.84 to 3.42", "species C": [2.41], "species O": [2.44]}, "height_over_the_clean_face's_outermost_heavy_atom_ang": 0.1, "binding_energy_eV": {"r²SCAN": 22.34, "RPBE": 22.3, "PBEsol": 22.3}, "shifts": [{"from": "the substrate's own line", "eV": {"r²SCAN": 0.78, "RPBE": 0.73, "PBEsol": 0.74}, "initial-state_part_in_r²SCAN_eV": 0.88, "final-state_part_in_r²SCAN_eV": -0.1}], "in_r²SCAN": {"bader_charge_without_and_with_the_hole_e": [0.34, -0.35], "correction_for_the_hole's_images_already_included_eV": 0.0}}, {"line": "Ta 4f7/2", "atom": "Ta9", "which_is": "surface Ta bonded to H and 10 Ta", "atoms_like_it_with_itself": 2, "bond_lengths_ang": {"H": [1.99], "Ta": "2.78 to 3.31"}, "height_over_the_clean_face's_outermost_heavy_atom_ang": 0.0, "binding_energy_eV": {"r²SCAN": 21.88, "RPBE": 21.86, "PBEsol": 21.87}, "shifts": [{"from": "the substrate's own line", "eV": {"r²SCAN": 0.31, "RPBE": 0.29, "PBEsol": 0.3}, "initial-state_part_in_r²SCAN_eV": 0.39, "final-state_part_in_r²SCAN_eV": -0.08}], "in_r²SCAN": {"bader_charge_without_and_with_the_hole_e": [0.05, -0.65], "range_of_the_like_atoms'_initial-state_shifts_from_this_one_eV": [0.0, 0.19], "correction_for_the_hole's_images_already_included_eV": 0.0}}, {"line": "Ta 4f7/2", "atom": "Ta10", "which_is": "surface Ta bonded to H and 10 Ta, and to C and Al of the species", "atoms_like_it_with_itself": 1, "bond_lengths_ang": {"H": [2.02], "Ta": "2.77 to 3.40", "species C": [2.27], "species Al": [2.64]}, "height_over_the_clean_face's_outermost_heavy_atom_ang": 0.0, "binding_energy_eV": {"r²SCAN": 21.9, "RPBE": 21.86, "PBEsol": 21.84}, "shifts": [{"from": "the substrate's own line", "eV": {"r²SCAN": 0.33, "RPBE": 0.3, "PBEsol": 0.28}, "initial-state_part_in_r²SCAN_eV": 0.31, "final-state_part_in_r²SCAN_eV": 0.02}], "in_r²SCAN": {"bader_charge_without_and_with_the_hole_e": [0.32, -0.53], "correction_for_the_hole's_images_already_included_eV": 0.0}}, {"line": "Ta 4f7/2", "atom": "Ta11", "which_is": "surface Ta bonded to 10 Ta, and to O of the species", "atoms_like_it_with_itself": 1, "bond_lengths_ang": {"Ta": "2.79 to 3.40", "species O": [2.24]}, "height_over_the_clean_face's_outermost_heavy_atom_ang": 0.1, "binding_energy_eV": {"r²SCAN": 22.12, "RPBE": 22.08, "PBEsol": 22.08}, "shifts": [{"from": "the substrate's own line", "eV": {"r²SCAN": 0.55, "RPBE": 0.52, "PBEsol": 0.52}, "initial-state_part_in_r²SCAN_eV": 0.65, "final-state_part_in_r²SCAN_eV": -0.1}], "in_r²SCAN": {"bader_charge_without_and_with_the_hole_e": [0.2, -0.53], "correction_for_the_hole's_images_already_included_eV": 0.0}}], "agreement_of_the_functionals": {"shifts_whose_sign_they_agree_on": 11, "shifts_whose_sign_they_disagree_on": 0, "their_mean_span": "0.13 eV, or 19% of the shifts' mean size"}, "clean_face's_top_atoms'_binding_energies_in_r²SCAN_eV": ["Ta bonded to 10 Ta, 0.0 Å deep: 21.91", "Ta bonded to 14 Ta, 2.2 Å deep: 21.58"], "structure": {"about": "In Å, with z along the outward normal. The atoms with lines are numbered, and the rest of the species and the slab's nearest atoms follow.", "cell_ang": [[11.41, 0.0, 0.0], [-3.803, 10.757, 0.0], [0.0, 0.0, 22.0]], "atoms": ["Al1 0.00 0.00 0.00", "O2 1.82 0.43 -0.32", "C3 0.55 -2.07 -0.62", "C4 3.84 1.54 0.51", "C5 2.62 0.74 0.88", "C6 -0.53 0.30 1.86", "C7 2.99 -0.54 1.60", "Ta8 2.23 -1.18 -2.11", "Ta9 -3.53 -1.11 -2.26", "Ta10 -0.74 -1.17 -2.25", "Ta11 1.26 1.58 -2.17", "H -1.54 -0.10 1.99", "H -0.58 1.37 2.08", "H 0.11 -0.17 2.61", "H 0.08 -2.85 0.01", "H 1.53 -1.94 -0.09", "H 4.35 1.94 1.38", "H 3.55 2.42 -0.10", "H 4.59 0.90 -0.01", "H 1.96 1.35 1.51", "H 2.11 -1.11 1.91", "H 3.61 -1.17 0.96", "H 3.56 -0.30 2.50", "H -2.17 -2.11 -1.19", "Ta 4.24 1.59 -2.22", "Ta 0.37 -3.84 -2.20", "Ta -1.60 -2.50 -4.53", "Ta -4.45 -2.48 -4.50", "Ta -2.53 0.22 -4.49", "Ta 0.33 4.21 -2.23", "Ta -1.53 1.53 -2.21", "Ta -6.33 -1.16 -2.26", "Ta 1.28 -2.47 -4.45", "Ta 0.33 0.23 -4.49", "Ta 2.23 2.90 -4.49", "Ta 3.22 -3.85 -2.27", "Ta -4.43 1.60 -2.25", "Ta 3.18 0.21 -4.44", "Ta -2.56 -3.81 -2.26", "Ta 3.17 4.29 -2.29", "Ta -5.39 0.23 -4.49", "Ta -0.62 2.89 -4.49", "Ta 4.12 -2.47 -4.49", "Ta -5.37 -3.85 -2.25"]}, "run_times": ["the ground state of a slab in VASP, in PBEsol and then RPBE and then r²SCAN (84 atoms): 2,089 s on 16 vCPUs (Intel Xeon).", "a core hole of a slab in VASP, in PBEsol and then RPBE and then r²SCAN, 11 runs (84 atoms): 2,062 to 3,772 s each on 16 vCPUs (AMD EPYC, Intel Xeon)."]}